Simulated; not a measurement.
{"formula": "CaMg5Se6", "space_group": "C2/m", "property": "dielectric response", "method": {"name": "r²SCAN perturbation theory, at 0 K", "program": "dft", "known_error": "In our tests against measurements, in r²SCAN, electronic permittivities of main-group and closed-shell compounds were typically 4% too high (65 crystals), and static ones under 20 were 4% off (85, mostly measured at room temperature)."}, "notes": ["The indices and the reflectance, at normal incidence, hold well below the gap and above the vibrations, and the polarisability is by Clausius and Mossotti's relation. A single permittivity is a mean over directions, and the single index and the reflectance follow from the mean electronic permittivity. The principal indices are listed lowest first, and the birefringence is their spread.", "Tensors have x along a and y in the plane of a and b, and a Born tensor is that of the atom at its site's listed position, with a row for each direction of the field. An element's sites are numbered in the structure's order.", "The listed frequencies are harmonic, at Γ and transverse, with each degenerate set given once. Stability away from Γ wasn't calculated.", "The remaining notes are on the crystal's structure and ground state.", "The gap in r²SCAN is typically 20 to 30% too narrow, by our tests."], "caution": "Some of these results are doubtful; see the notes after them.", "values": {"static_permittivity": 17.6, "electronic_permittivity": 5.7, "ionic_permittivity": 11.9, "refractive_index": 2.39, "principal_refractive_indices": [2.384, 2.388, 2.388], "birefringence": 0.004, "reflectance_below_the_gap": 0.168, "electronic_polarisability_Å3_per_formula_unit": 37.5, "static_permittivity_tensor": [[17.7, 0, 0.2], [0, 17.5, 0], [0.2, 0, 17.7]], "electronic_permittivity_tensor": [[5.7, 0, 0], [0, 5.7, 0], [0, 0, 5.68]], "born_charges_e": [{"site": "Ca", "mean": 2.34, "tensor": [[2.34, 0, 0], [0, 2.36, 0], [0, 0, 2.31]]}, {"site": "Mg1", "mean": 2.41, "tensor": [[2.36, 0, 0.01], [0, 2.51, 0], [0.01, 0, 2.37]]}, {"site": "Mg2", "mean": 2.45, "tensor": [[2.42, 0, 0], [0, 2.41, 0], [0, 0, 2.51]]}, {"site": "Mg3", "mean": 2.42, "tensor": [[2.47, 0, 0], [0, 2.4, 0], [0, 0, 2.38]]}, {"site": "Se1", "mean": -2.42, "tensor": [[-2.39, 0, -0.05], [0, -2.44, 0], [-0.05, 0, -2.42]]}, {"site": "Se2", "mean": -2.41, "tensor": [[-2.43, 0.02, 0.03], [0.01, -2.4, 0.04], [0.02, 0.04, -2.4]]}], "infrared_active_frequencies_cm-1": [101, 110, 118, 123, 135, 150, 152, 163, 167, 169, 173, 179, 207, 218, 230, 230, 251, 318], "permittivity_that_each_adds": [0.45, 0.1, 0.08, 0.08, 0.06, 1.12, 1.72, 2.35, 1.82, 1.79, 0.18, 0.45, 0.56, 0.62, 0.03, 0.22, 0.29, 0.01], "other_optical_frequencies_cm-1": [94, 98, 120, 126, 126, 132, 151, 162, 166, 171, 180, 195, 198, 234, 244], "highest_polar_longitudinal_frequency_cm-1": 323}, "structure": {"cell": {"a": 6.803, "b": 11.792, "c": 6.801, "beta": 109.43}, "sites": [["Ca", "2a", 0, 0, 0], ["Mg", "2d", 0, 0.5, 0.5], ["Mg", "4g", 0, 0.3321, 0], ["Mg", "4h", 0, 0.166, 0.5], ["Se", "4i", 0.259, 0, 0.7401], ["Se", "8j", 0.2409, 0.327, 0.7446]], "relaxed_in": "r²SCAN", "starting_structure": "a calculated one from the Alexandria database"}, "ground_state": {"method": "r²SCAN", "program": "dft", "energy_above_hull_meV_per_atom": 26, "magnetic_order": "none"}, "notes_on_the_results": {"notes": ["The k-mesh may be coarse for the vibrations. It wasn't refined further, since a small error in their forces would change the static permittivity by under 4%.", "Of the 11.9 that the ions add to the mean permittivity, 2.35 comes from the vibration at 163 cm⁻¹ (kinetic energy 80% Mg and 16% Se), 1.82 from that at 167 cm⁻¹ (54% Mg and 46% Se) and 1.79 from that at 169 cm⁻¹ (82% Mg). The lowest vibration that adds 0.1 or more is at 101 cm⁻¹ (90% Se), and adds 0.45. The polar vibrations' mean frequency, weighted by what each adds and taken over inverse squares, is 160 cm⁻¹.", "The lowest optical vibration's kinetic energy is 98% Se, and the highest one's 88% Mg and 11% Ca.", "The structure's symmetry forbids piezoelectricity."]}, "run_times": {"this_property": ["r²SCAN DFPT Γ-point phonons, permittivity and Born charges with their ground state (12 atoms, 36 k-points, further k-points of its own for the field's response): 44 s on 16 vCPUs (Intel Xeon)."]}}